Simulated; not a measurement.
{"series": "Loss of SH from MCl3(SH) as a radical, in the gas", "what_changes": "the central atom, M", "about": "These values are gathered from the members' own records, and the series may have further members that aren't given here. A pair of members is compared in the methods that have both. The methods disagree on it if two put it in opposite orders, each by more than any stated margin, and it's otherwise too close to tell if one is within that margin. Signs are counted likewise. A percentage is null where the mean size is within the margin. Agreement between methods doesn't show that they're right.", "quantities": [{"quantity": "the reaction's enthalpy at 298 K, in kJ/mol", "methods_and_checks": [{"for": ["TiCl3(SH)", "ZrCl3(SH)", "HfCl3(SH)", "VCl3(SH)"], "about": "Single points, in Gaussian bases, on PBE0-D3(BJ) structures, with shared vibrational and spin–orbit terms. CCSD(T) is in a triple-zeta basis, with MP2's correction to quadruple zeta. A member may never have been made. The check that follows covers only the members that are marked as within it. On 30 measured transition metals' bond enthalpies (nearly all to F, Cl or methyl, and none of them to Zr or Hf), ωB97M-V is off by a mean of 18 kJ/mol (4.8%), and passes the marks that were set beforehand."}, {"for": ["SiCl3(SH)", "GeCl3(SH)", "SnCl3(SH)"], "about": "Single points, in Gaussian bases, on PBE0-D3(BJ) structures, with shared vibrational and spin–orbit terms. CCSD(T) is in a triple-zeta basis, with MP2's correction to quadruple zeta. A member may never have been made. The check that follows covers only the members that are marked as within it. On 36 measured main-group bond enthalpies (nearly all to H, halogens or alkyls, and none of them to Ga or In), ωB97M-V is off by a mean of 10 kJ/mol (3.1%), and passes the marks that were set beforehand."}], "members": [{"member": "TiCl3(SH)", "note": "ωB97M-V's reaction energy is 27 kJ/mol below CCSD(T)'s 282 (both electronic), so the main value is unsure.", "ωB97M-V": 247.0, "PBE0-D3(BJ)": 266.1, "r²SCAN-D4": 295.1, "ωB97M(2)": 277.9, "CCSD(T)": 274.2}, {"member": "ZrCl3(SH)", "ωB97M-V": 356.2, "PBE0-D3(BJ)": 359.4, "r²SCAN-D4": 361.6, "ωB97M(2)": 359.8, "CCSD(T)": 357.3}, {"member": "HfCl3(SH)", "ωB97M-V": 386.4, "PBE0-D3(BJ)": 385.0, "r²SCAN-D4": 384.7, "ωB97M(2)": 389.2, "CCSD(T)": 386.1}, {"member": "VCl3(SH)", "note": "ωB97M-V's reaction energy is 32 kJ/mol below CCSD(T)'s 238 (both electronic), so the main value is unsure. The DFT code warned of VCl3 in CCSD(T) (reference not lowest), so that method's value is less sure.", "ωB97M-V": 198.2, "PBE0-D3(BJ)": 219.4, "r²SCAN-D4": 257.0, "ωB97M(2)": 248.9, "CCSD(T)": 229.7}, {"member": "SiCl3(SH)", "ωB97M-V": 378.7, "PBE0-D3(BJ)": 363.6, "r²SCAN-D4": 354.8, "ωB97M(2)": 377.8, "CCSD(T)": 370.8}, {"member": "GeCl3(SH)", "ωB97M-V": 302.3, "PBE0-D3(BJ)": 299.3, "r²SCAN-D4": 290.3, "ωB97M(2)": 312.4, "CCSD(T)": 309.1}, {"member": "SnCl3(SH)", "ωB97M-V": 280.8, "PBE0-D3(BJ)": 275.2, "r²SCAN-D4": 267.1, "ωB97M(2)": 287.0, "CCSD(T)": 281.6}], "agreement": {"margin": 4.0, "all methods": {"on_each_member's_sign": {"agree": 7, "disagree": 0}, "on_each_pair's_order": {"agree": 18, "disagree": 3}}, "PBE0-D3(BJ) against ωB97M-V": {"on_each_member's_sign": {"agree": 7, "disagree": 0}, "on_each_pair's_order": {"agree": 21, "disagree": 0}, "mean_difference": 2.63, "mean_absolute_difference_as_percent_of_the_mean_size": 3.2, "mean_absolute_difference_in_changes_between_members_as_percent_of_their_mean_size": 18.2}, "r²SCAN-D4 against ωB97M-V": {"on_each_member's_sign": {"agree": 7, "disagree": 0}, "on_each_pair's_order": {"agree": 18, "disagree": 3}, "mean_difference": 8.71, "mean_absolute_difference_as_percent_of_the_mean_size": 7.6, "mean_absolute_difference_in_changes_between_members_as_percent_of_their_mean_size": 43.1}, "ωB97M(2) against ωB97M-V": {"on_each_member's_sign": {"agree": 7, "disagree": 0}, "on_each_pair's_order": {"agree": 21, "disagree": 0}, "mean_difference": 14.8, "mean_absolute_difference_as_percent_of_the_mean_size": 4.9, "mean_absolute_difference_in_changes_between_members_as_percent_of_their_mean_size": 24.1}, "CCSD(T) against ωB97M-V": {"on_each_member's_sign": {"agree": 7, "disagree": 0}, "on_each_pair's_order": {"agree": 21, "disagree": 0}, "mean_difference": 8.46, "mean_absolute_difference_as_percent_of_the_mean_size": 3.5, "mean_absolute_difference_in_changes_between_members_as_percent_of_their_mean_size": 19.8}}}, {"quantity": "the length of the bond that breaks, in Å", "methods_and_checks": ["Relaxed in PBE0-D3(BJ), in the DFT code. On 33 measured gas-phase bond lengths, PBE0-D3(BJ) is off by a mean of 0.009 Å (0.5%), and passes the marks that were set beforehand."], "members": [{"member": "TiCl3(SH)", "PBE0-D3(BJ)": 2.254}, {"member": "ZrCl3(SH)", "PBE0-D3(BJ)": 2.412}, {"member": "HfCl3(SH)", "PBE0-D3(BJ)": 2.399}, {"member": "VCl3(SH)", "PBE0-D3(BJ)": 2.183}, {"member": "SiCl3(SH)", "PBE0-D3(BJ)": 2.105}, {"member": "GeCl3(SH)", "PBE0-D3(BJ)": 2.184}, {"member": "SnCl3(SH)", "PBE0-D3(BJ)": 2.366}]}]}